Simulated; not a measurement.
{"material": "amorphous Si₈₁B₁₉ oxynitride with 50% N", "family": "silicate glasses and oxynitrides", "design": {"base": "Si", "second": "B", "second_percent": 19, "third": null, "third_percent": 0, "fourth": null, "fourth_percent": 0, "nitrogen": 50}, "nominal_atomic_percent": {"B": 7.53, "N": 30.19, "O": 30.19, "Si": 32.09}, "method": "One cell of this glass, which learned potentials quenched from the melt and DFT then relaxed. One cell's values scatter about the glass's. Springs kept the hot anions from pairing. So fast a quench leaves more disorder than a real glass has, and the composition may really crystallise or unmix. VASP then calculated the cells in r²SCAN+rVV10 at one k-point, without spin. A learned potential proposes how the ions follow a strain or a field, and directions in which it slides are pinned. That can leave one cell's modulus a fifth too high. The moduli are Voigt's averages, an upper bound. Neighbours are counted within 1.32 times the cation's usual distance to its three nearest anions, and their means are over the cations. The mean bond length averages each kind of bond's median. The formation energy is from the elements' crystals and molecules, with no correction. The electrons' responses are plain r²SCAN's. The spectrum is of independent electrons on a finer mesh, with the empty bands raised by HSE06's shift. Tauc's line is fitted where α is 30,000 to 200,000 per cm, and no gap is given where it ends well below the cells' lowest transitions. The index is at 633 nm, from ε∞ in a finite field, with that spectrum's dispersion.", "check_against_measurements": {"summary": "Against measurements on dense films and bulk glasses of oxides and oxynitrides, this method's mean error, and its root-mean-square error in a change, were: density 1% low and 5% (45 cases); Young's modulus 18% low and 21% (29 cases); index 1% high and 3% (34 cases); dielectric constant κ 3% low and 37% (76 cases); Tauc gap 13% low and 23% (31 cases, and 1 with no value). Over amorphous materials of all sorts, they were 1% high and 2% for 50 bond lengths, and 1% high and 13% for 53 coordination numbers. No formation energy or thermal conductivity was compared.", "properties": {"density": {"bar": "met", "least_change_taken_as_resolved": "12%"}, "Young's modulus": {"bar": "missed, with an error in a change of 21% (23% among films), against a bar of 11% and 64% for predicting no change", "least_change_taken_as_resolved": "26%"}, "refractive index": {"bar": "missed, with an error in a change of 4.1% among films, against a bar of 3.5% and 19% for predicting no change", "least_change_taken_as_resolved": "7%"}, "dielectric constant κ": {"bar": "missed, with an error in a change of 37% (45% among films), against a bar of 15% and 90% for predicting no change", "least_change_taken_as_resolved": "57%"}, "Tauc gap": {"bar": "missed, with an error in a change of 23%, against a bar of 9% and 39% for predicting no change", "least_change_taken_as_resolved": "26%"}, "mean bond length": {"bar": "missed, with an error in a change of 2.7% among films, against a bar of 2% and 22% for predicting no change", "least_change_taken_as_resolved": "4%"}, "mean coordination number": {"bar": "missed, with an error in a change of 13% (15% among films), against a bar of 10% and 69% for predicting no change", "least_change_taken_as_resolved": "17%"}}}, "caution": "Some of these results are doubtful; see the notes after them.", "atoms_in_the_cell": {"B": 8, "N": 30, "O": 29, "Si": 31}, "density_g_per_cm3": 2.477, "youngs_modulus_gpa": 127.587, "mean_coordination": 3.744, "mean_bond_length_angstrom": 1.645, "formation_energy_ev_per_atom": -1.833, "bulk_modulus_gpa": 84.359, "shear_modulus_gpa": 51.119, "failures": [], "structure_from_the_learned_potential": {"cubic_cell_side_angstrom": 10.754, "positions_angstrom": {"B": [[8.669, 2.935, 5.714], [5.311, 1.389, 1.167], [4.61, 3.046, 8.116], [7.639, 0.71, 8.688], [2.528, 9.505, 4.36], [5.082, 1.7, 4.474], [1.598, 8.375, 10.383], [0.098, 6.287, 0.67]], "N": [[4.257, 9.825, 9.538], [5.229, 0.53, 4.955], [1.158, 6.106, 4.37], [4.695, 1.729, 8.777], [9.598, 2.026, 5.868], [6.046, 4.927, 2.326], [9.604, 5.475, 0.629], [4.104, 3.921, 9.134], [0.477, 0.933, 10.475], [1.675, 6.808, 6.629], [3.148, 4.395, 2.534], [0.35, 7.511, 10.646], [6.453, 0.748, 1.455], [9.866, 7.672, 5.52], [5.688, 5.512, 5.111], [5.221, 2.982, 0.955], [3.846, 8.88, 4.389], [4.044, 9.996, 7.088], [2.016, 8.259, 8.973], [3.983, 0.977, 0.67], [0.414, 4.354, 6.41], [2.245, 2.754, 10.359], [8.59, 1.221, 9.375], [6.695, 0.051, 7.928], [4.89, 3.01, 4.094], [8.094, 3.117, 1.554], [1.031, 5.871, 1.649], [1.38, 5.278, 8.885], [7.754, 3.853, 5.576], [0.669, 2.543, 8.002]], "O": [[9.927, 7.123, 2.941], [9.15, 0.555, 1.217], [9.539, 9.558, 9.952], [9.492, 4.641, 8.784], [1.378, 2.038, 5.102], [8.003, 6.252, 6.882], [3.125, 4.586, 5.651], [2.223, 9.265, 0.442], [10.326, 7.424, 8.16], [10.72, 3.215, 0.907], [2.424, 0.008, 3.897], [1.391, 8.904, 4.806], [8.525, 9.203, 3.653], [3.093, 5.658, 0.103], [4.491, 9.319, 1.653], [9.978, 4.478, 3.127], [8.4, 10.534, 5.774], [7.756, 6.49, 4.245], [6.207, 8.992, 5.899], [1.336, 1.653, 2.375], [3.296, 7.144, 2.331], [8.162, 1.132, 3.497], [7.2, 4.757, 10.386], [5.006, 3.332, 6.83], [8.455, 7.028, 9.705], [8.261, 8.709, 7.544], [10.53, 0.156, 4.002], [1.983, 0.199, 8.423], [5.781, 7.562, 3.075]], "Si": [[1.348, 1.508, 9.134], [1.076, 2.087, 0.853], [4.051, 2.384, 10.302], [0.833, 7.499, 5.309], [8.954, 7.721, 4.051], [9.547, 4.021, 1.612], [0.164, 5.813, 3.078], [4.796, 9.787, 5.528], [7.897, 1.37, 1.903], [7.333, 5.385, 5.672], [5.013, 0.102, 8.345], [9.075, 7.452, 6.984], [1.688, 5.272, 5.761], [4.649, 3.805, 2.519], [4.669, 4.126, 5.444], [8.642, 5.409, 9.989], [2.692, 4.539, 9.759], [4.335, 8.257, 2.849], [9.598, 0.395, 10.431], [1.144, 1.005, 3.851], [2.978, 9.617, 8.396], [0.205, 4.217, 8.136], [8.939, 10.714, 4.262], [3.765, 10.049, 0.413], [1.299, 6.899, 8.244], [6.714, 3.99, 1.016], [6.191, 6.092, 3.544], [9.745, 8.012, 9.734], [7.365, 9.776, 6.707], [2.726, 5.747, 1.713], [0.335, 2.603, 6.236]]}}, "structure_relaxed_by_dft": {"cubic_cell_side_angstrom": 10.727, "positions_angstrom": {"B": [[8.637, 2.905, 5.682], [5.26, 1.38, 1.197], [4.631, 3.033, 8.098], [7.641, 0.735, 8.641], [2.537, 9.49, 4.327], [5.11, 1.681, 4.464], [1.572, 8.375, 10.368], [0.079, 6.292, 0.677]], "N": [[4.248, 9.808, 9.525], [5.302, 0.528, 4.982], [1.17, 6.077, 4.357], [4.718, 1.723, 8.774], [9.558, 2.006, 5.911], [6.016, 4.916, 2.315], [9.547, 5.483, 0.645], [4.083, 3.912, 9.081], [0.478, 0.916, 10.468], [1.676, 6.794, 6.614], [3.132, 4.405, 2.565], [0.328, 7.511, 10.624], [6.38, 0.76, 1.575], [9.847, 7.642, 5.499], [5.671, 5.487, 5.093], [5.187, 2.987, 0.934], [3.853, 8.868, 4.371], [4.047, 9.966, 7.074], [1.995, 8.258, 8.954], [3.943, 0.982, 0.678], [0.403, 4.343, 6.403], [2.229, 2.76, 10.333], [8.588, 1.265, 9.327], [6.696, 0.045, 7.899], [4.868, 2.981, 4.078], [8.048, 3.11, 1.53], [1.028, 5.854, 1.629], [1.366, 5.268, 8.872], [7.726, 3.813, 5.455], [0.655, 2.539, 8.003]], "O": [[9.91, 7.079, 2.928], [9.072, 0.547, 1.198], [9.525, 9.56, 9.863], [9.448, 4.645, 8.769], [1.375, 2.025, 5.124], [7.994, 6.19, 6.851], [3.117, 4.546, 5.677], [2.21, 9.256, 0.459], [10.301, 7.402, 8.135], [10.664, 3.211, 0.853], [2.434, 0.025, 3.865], [1.396, 8.882, 4.766], [8.515, 9.18, 3.614], [3.115, 5.627, 0.107], [4.499, 9.296, 1.636], [9.97, 4.422, 3.114], [8.425, 10.458, 5.762], [7.738, 6.472, 4.227], [6.201, 8.936, 5.882], [1.312, 1.713, 2.387], [3.291, 7.14, 2.322], [8.179, 1.158, 3.51], [7.146, 4.759, 10.345], [5.037, 3.309, 6.81], [8.417, 7.03, 9.681], [8.232, 8.652, 7.528], [10.525, 0.156, 3.988], [1.984, 0.214, 8.4], [5.789, 7.554, 3.058]], "Si": [[1.334, 1.506, 9.126], [1.061, 2.096, 0.851], [4.037, 2.38, 10.278], [0.846, 7.48, 5.282], [8.943, 7.698, 4.026], [9.503, 4.01, 1.595], [0.179, 5.763, 3.068], [4.803, 9.763, 5.516], [7.848, 1.377, 1.926], [7.325, 5.345, 5.628], [5.018, 0.099, 8.328], [9.054, 7.407, 6.958], [1.687, 5.254, 5.757], [4.621, 3.79, 2.516], [4.659, 4.096, 5.434], [8.596, 5.412, 9.975], [2.685, 4.528, 9.726], [4.338, 8.244, 2.839], [9.561, 0.407, 10.396], [1.154, 1.022, 3.846], [2.972, 9.597, 8.38], [0.188, 4.215, 8.129], [8.936, 10.684, 4.246], [3.743, 10.026, 0.421], [1.301, 6.888, 8.229], [6.673, 3.99, 1.003], [6.166, 6.079, 3.532], [9.711, 8.005, 9.702], [7.355, 9.733, 6.687], [2.718, 5.742, 1.71], [0.321, 2.594, 6.246]]}}, "notes_on_the_results": {"known_limit": "Over the 6 cells of amorphous Si₈₁B₁₉ oxynitride with 50% N, 8 of the 45 B atoms have only two neighbours. The learned potential's fast quench often leaves such atoms, so boron's coordination here, and the properties that depend on it, needn't be a real glass's."}, "run_times": ["melt and quench on the learned potential PET-MAD-S 1.6 (with VASP's single points, to correct its pressure), 6 runs (96 to 101 atoms): 6,659 to 8,350 s each on 4 vCPUs (AMD EPYC).", "r²SCAN+rVV10 relaxation in VASP, 6 runs (96 to 101 atoms): 214 to 578 s each on 16 vCPUs (AMD EPYC, Intel Xeon).", "r²SCAN response to a field in VASP, 4 runs (96 to 101 atoms): 630 to 1,357 s each on 16 vCPUs (AMD EPYC, Intel Xeon).", "r²SCAN+rVV10 force constants in VASP, 4 runs (96 to 101 atoms): 270 to 618 s each on 16 vCPUs (AMD EPYC, Intel Xeon).", "r²SCAN+rVV10 elastic constants in VASP, 6 runs (96 to 101 atoms): 465 to 1,030 s each on 16 vCPUs (AMD EPYC).", "HSE06 levels in VASP, 4 runs (96 to 101 atoms): 73 to 120 s each on 16 vCPUs (AMD EPYC).", "r²SCAN optical spectrum in VASP, 4 runs (96 to 101 atoms): 293 to 480 s each on 16 vCPUs (AMD EPYC, Intel Xeon).", "r²SCAN response to a field in VASP (again, by damped steps, as the Born charges had missed their sum rule) (101 atoms): 1,759 s on 16 vCPUs (AMD EPYC)."]}